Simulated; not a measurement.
{"formula": "Cd2P3Cl", "space_group": "C2/c", "property": "phonon spectrum", "method": {"name": "harmonic phonons by finite displacements in r²SCAN", "program": "The DFT code for the forces and phonopy 4.13 for the interpolation, with our own scripts for the force constants and sums", "known_error": "In our tests of r²SCAN on insulators without moments, the highest optical frequency at Γ, without any longitudinal shift, was typically 1.3% from the measured one (91 crystals) and the entropy at 298 K 1.2% (62), with nine in ten within about 6 and 4%, but one soft polar mode was 30% too low."}, "notes": ["The force constants are from frozen waves at 6 distinct wavevectors, on a superlattice that is at least 12 Å across.", "The LO–TO splitting is from Born charges and ε∞ found by perturbation theory with r²SCAN.", "The sums over the modes are given whether or not the crystal survives to each temperature, and leave out anharmonicity and thermal expansion.", "An instability between the calculated wavevectors could be missed, as could a weak one to a uniform strain.", "The Debye temperature is that of a Debye spectrum with the same mean frequency, and can lie far from the usual one, which rests on the sound waves.", "The dispersion's lines are in the reciprocal axes of the conventional cell, and run from Γ up to the wave that doubles the primitive cell. A point with * is interpolated, which is least sure for the lowest branches, and can make a real mode imaginary. At ζ = 0 the longitudinal modes have their shift for that direction.", "Wavevectors q are in the reciprocal axes of the conventional cell.", "The remaining notes are on the crystal's structure and ground state.", "The gap in r²SCAN is typically 20 to 30% too narrow, by our tests."], "values": {"has_imaginary_modes": false, "highest_frequency_cm-1": 470, "optical_frequencies_at_gamma_cm-1": [38, 58, 61, 72, 73, 73, 74, 81, 83, 97, 111, 115, 136, 138, 145, 154, 177, 178, 211, 236, 284, 286, 323, 327, 328, 336, 358, 439, 443, 448, 452, 467, 469], "frequencies_at_zone_boundary_cm-1": {"q = (1, 0, 0)": [29, 37, 44, 62, 66, 71, 72, 76, 83, 85, 99, 108, 109, 121, 149, 150, 152, 163, 176, 178, 178, 198, 206, 261, 266, 304, 338, 338, 354, 362, 441, 442, 450, 458, 468, 470], "q = (1, 0, 1/2)": [34, 34, 57, 57, 61, 61, 76, 76, 84, 84, 103, 103, 121, 121, 150, 150, 158, 158, 172, 172, 179, 179, 238, 238, 286, 286, 344, 344, 355, 355, 444, 444, 450, 450, 469, 469], "q = (1/2, 1/2, 0)": [35, 40, 47, 56, 63, 64, 68, 68, 76, 83, 88, 98, 100, 121, 133, 143, 146, 166, 171, 175, 182, 206, 218, 271, 279, 317, 322, 343, 343, 362, 440, 442, 450, 456, 468, 469], "q = (0, 0, 1/2)": [37, 37, 49, 49, 66, 66, 69, 69, 70, 70, 92, 92, 95, 95, 135, 135, 144, 144, 160, 160, 188, 188, 260, 260, 303, 303, 330, 330, 350, 350, 444, 444, 448, 448, 468, 468], "q = (1/2, 1/2, 1/2)": [46, 48, 52, 54, 64, 67, 67, 72, 78, 78, 84, 88, 117, 118, 141, 144, 148, 154, 167, 170, 181, 193, 244, 249, 295, 298, 331, 339, 354, 356, 443, 445, 447, 452, 468, 468]}, "dispersion_cm-1": {"(ζ, 0, 0)": {"ζ = 0": [0, 0, 0, 38, 61, 61, 72, 73, 73, 75, 81, 83, 97, 111, 116, 136, 145, 154, 168, 177, 184, 211, 236, 284, 286, 323, 328, 330, 336, 358, 439, 444, 448, 452, 467, 469], "ζ = 1/2*": [37, 40, 48, 50, 62, 66, 72, 73, 75, 87, 90, 101, 102, 104, 121, 147, 157, 162, 166, 174, 185, 208, 221, 270, 280, 310, 332, 337, 346, 362, 440, 443, 449, 456, 468, 469], "ζ = 1": [29, 37, 44, 62, 66, 71, 72, 76, 83, 85, 99, 108, 109, 121, 149, 150, 152, 163, 176, 178, 178, 198, 206, 261, 266, 304, 338, 338, 354, 362, 441, 442, 450, 458, 468, 470]}, "(0, ζ, 0)": {"ζ = 0": [0, 0, 0, 38, 58, 61, 72, 73, 74, 75, 81, 83, 97, 111, 115, 136, 138, 154, 171, 178, 179, 211, 240, 284, 286, 323, 327, 330, 336, 358, 439, 443, 449, 452, 467, 469], "ζ = 1/2*": [23, 39, 42, 59, 62, 67, 72, 76, 78, 81, 89, 91, 105, 113, 121, 141, 145, 160, 175, 178, 181, 204, 225, 272, 277, 312, 332, 335, 347, 360, 440, 442, 449, 456, 468, 469], "ζ = 1": [29, 37, 44, 62, 66, 71, 72, 76, 83, 85, 99, 108, 109, 121, 149, 150, 152, 163, 176, 178, 178, 198, 206, 261, 266, 304, 338, 338, 354, 362, 441, 442, 450, 458, 468, 470]}, "(0, 0, ζ)": {"ζ = 0": [0, 0, 0, 38, 58, 61, 72, 73, 73, 81, 83, 90, 97, 111, 125, 136, 138, 145, 154, 177, 182, 211, 236, 284, 291, 323, 327, 328, 336, 358, 439, 445, 448, 452, 467, 469], "ζ = 1/4*": [23, 27, 39, 44, 57, 62, 69, 71, 74, 77, 85, 91, 98, 103, 132, 136, 138, 145, 154, 174, 184, 201, 245, 276, 295, 314, 329, 330, 342, 356, 441, 446, 447, 451, 467, 469], "ζ = 1/2": [37, 37, 49, 49, 66, 66, 69, 69, 70, 70, 92, 92, 95, 95, 135, 135, 144, 144, 160, 160, 188, 188, 260, 260, 303, 303, 330, 330, 350, 350, 444, 444, 448, 448, 468, 468]}}, "density_of_states": {"bin_width_cm-1": 25, "percent_of_modes": [0, 8, 14, 12, 6, 7, 8, 5, 2, 2, 3, 3, 2, 7, 4, 0, 0, 8, 8]}, "mean_frequency_cm-1": 208, "mean_frequency_by_element_cm-1": {"Cd": 93, "P": 313, "Cl": 124}, "debye_temperature_of_the_mean_frequency_K": 400, "widest_gap_cm-1": 76, "branch_groups": [{"branches": 30, "range_cm-1": [0, 363], "kinetic_energy_percent": {"P": 40, "Cd": 40, "Cl": 20}}, {"branches": 4, "range_cm-1": [439, 458], "kinetic_energy_percent": {"P": 100}}, {"branches": 2, "range_cm-1": [467, 470], "kinetic_energy_percent": {"P": 100}}], "zero_point_energy_meV_per_atom": 38.7, "vibrational_free_energy_meV_per_atom": {"50 K": 38, "100 K": 33, "200 K": 13, "298 K": -16, "600 K": -148, "1000 K": -382}, "vibrational_entropy_J_per_K_mol_atoms": {"50 K": 5.2, "100 K": 12.8, "200 K": 24.7, "298 K": 33.2, "600 K": 49.6, "1000 K": 62.1}, "isochoric_heat_capacity_J_per_K_mol_atoms": {"50 K": 8.1, "100 K": 14.0, "200 K": 20.0, "298 K": 22.3, "600 K": 24.2, "1000 K": 24.7}, "isochoric_specific_heat_at_298_K_J_per_g_K": 0.379, "mean_on_site_force_constant_N_per_m": {"Cd": 84, "P": 208, "Cl": 36}, "rms_displacement_along_one_axis_at_298_K_Å": {"Cd": 0.131, "P": 0.094, "Cl": 0.156}, "rms_displacement_along_one_axis_at_0_K_Å": {"Cd": 0.047, "P": 0.049, "Cl": 0.068}, "rms_displacement_by_axis_at_298_K_Å": {"Cd": {"a": 0.131, "b": 0.134, "c": 0.125}, "P": {"a": 0.097, "b": 0.095, "c": 0.089}, "Cl": {"a": 0.136, "b": 0.121, "c": 0.2}}}, "structure": {"cell": {"a": 8.027, "b": 9.055, "c": 7.6, "beta": 100.58}, "sites": [["Cd", "8f", 0.2433, 0.1514, 0.2868], ["P", "4e", 0, 0.8038, 0.25], ["P", "8f", 0.1159, 0.0463, 0.9653], ["Cl", "4e", 0, 0.3636, 0.25]], "relaxed_in": "r²SCAN", "starting_structure": "a calculated one from the Materials Project"}, "ground_state": {"method": "r²SCAN", "program": "dft", "energy_above_hull_meV_per_atom": 2, "magnetic_order": "none"}, "notes_on_the_results": {"notes": ["The optical frequencies at Γ are without the shift of the longitudinal modes, which takes none above the highest.", "The zone's boundary is listed only where a wave doubles the cell. The softest mode there has 89% of its kinetic energy on Cd. Cd moves furthest."]}, "run_times": {"this_property": ["r²SCAN single point (12 atoms, 96 k-points): 16 s on 4 vCPUs (AMD EPYC).", "r²SCAN single point, 84 runs: from 6 s (12 atoms, 96 k-points) to 34 s (24 atoms, 48 k-points) on 16 vCPUs, summing to 27 min.", "r²SCAN DFPT permittivity and Born charges with their ground state (12 atoms, 60 k-points, further k-points of its own for the field's response): 44 s on 16 vCPUs (AMD EPYC).", "phonopy, phonon spectrum and thermal properties from given force constants (12 atoms): 3 s on 4 vCPUs (AMD EPYC).", "phonopy, phonon density of states from given force constants (12 atoms): 3 s on 4 vCPUs (AMD EPYC).", "phonopy, phonon dispersion from given force constants (12 atoms): 2 s on 4 vCPUs (AMD EPYC).", "Together these used 7.5 vCPU-hours."]}}